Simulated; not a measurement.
{"material": "amorphous Nb₀.₇Si₀.₃O₂.₃₅ on SiGe", "family": "amorphous insulators on silicon, germanium and other cubic channels", "design": {"channel": "SiGe", "host": "Nb", "guest": "Si", "share": 0.3, "nitrogen": 0}, "what": "one cell of amorphous Nb₀.₇Si₀.₃O₂.₃₅", "formula": "Nb22O73Si9", "method": "Quenched from the melt with the learned potential PET-MAD, which also gave the vibrations, and relaxed with its cell in r²SCAN (our DFT code). The gap with vibrations is from one snapshot, so its difference from the gap at rest is noisy. A gap is at Γ. It passes over one filled level for every 20 anions, and up to as many empty ones that are spread over fewer than ten atoms. Our DFT code is version 0.2.0, and VASP is version 6.6.1, in our patched build r10. PET-MAD gives forces in two ways, as the gradient of its energy and by a quicker direct prediction, which needn't agree with it. This cell was quenched with the gradient, and the glasses in the method's own check against measurements with the direct forces. The optical permittivity is from r²SCAN in VASP.", "check_against_measurements": {"summary": "This method failed its check, against internal photoemission from one group on 12 channels and photoemission from seven groups on silicon. Between channels, a change in the insulator's conduction edge over the channel's valence edge was 0.68 eV off (root mean square), where 0.5 was allowed and predicting no change gives 0.70. A change of insulator was 0.69 eV off for electrons, against 0.64, and 0.87 for holes, against 0.92. Without silica, both were about twice as far off as predicting no change. Against internal photoemission, the conduction edges of insulators other than silica lay 0.5 eV too low on silicon, on average, and 0.5 eV too high on germanium. Barriers for holes were 0.7 eV too high on average, and Al₂O₃'s and HfO₂'s on silicon 0.9 to 2.3 eV too high. Nine of the alloy channels weren't compared, SiGe among them. The channel's gap, which the barrier for electrons subtracts, is unchecked, as are the density, the permittivity and the bonds.", "properties": {}}, "caveats": ["By our own rule, a cell is partly crystallised if its cations' strongest Bragg peak is over half a perfect crystal's. Glassy ones have 0.15 to 0.4 of it, and some lie between.", "The hybrid's gaps of these glasses can miss those of real films by about 2 eV either way. Silica's is 9.9 eV against a measured 8.9 (Afanas'ev and Stesmans, 2000)."], "quench_ps": 14.1, "partly_crystallised": false, "density_g_cm3": 3.219, "optical_permittivity_zz": 3.21, "gap_ev": {"r2scan": 3.761, "hse06": 4.823, "dielectric_dependent_pbe0": 6.162, "dielectric_dependent_pbe0_with_vibrations": 5.685}, "cations": {"Nb": {"anions_around": 5.091, "median_bond_angstrom": 1.927}, "Si": {"anions_around": 4.0, "median_bond_angstrom": 1.625}}, "largest_force_left_ev_angstrom": 0.046, "structure_from_learned_potential": {"lattice_angstrom": [[12.142, 0.0, 0.0], [0.0, 12.142, 0.0], [0.0, 0.0, 12.142]], "sites_fractional": [["O", 0.4849, 0.4566, 0.0725], ["O", 0.0607, 0.3436, 0.4259], ["O", 0.2161, 0.0183, 0.3549], ["O", 0.1509, 0.0516, 0.8209], ["O", 0.3392, 0.843, 0.376], ["O", 0.832, 0.9237, 0.4563], ["O", 0.4363, 0.8767, 0.1806], ["O", 0.537, 0.2495, 0.4106], ["Nb", 0.8337, 0.7134, 0.9619], ["O", 0.4485, 0.3537, 0.7187], ["Nb", 0.5598, 0.2912, 0.0551], ["O", 0.8928, 0.7047, 0.7957], ["O", 0.7842, 0.4107, 0.3687], ["Si", 0.7039, 0.9489, 0.9702], ["O", 0.3817, 0.5376, 0.8336], ["O", 0.0192, 0.0647, 0.1351], ["Nb", 0.2128, 0.4046, 0.379], ["O", 0.3659, 0.4157, 0.3435], ["O", 0.2242, 0.1137, 0.6297], ["O", 0.9185, 0.2705, 0.6022], ["Nb", 0.9654, 0.2364, 0.4652], ["Nb", 0.469, 0.7692, 0.3178], ["Nb", 0.0306, 0.7281, 0.7494], ["O", 0.055, 0.6373, 0.6229], ["O", 0.16, 0.7367, 0.4185], ["O", 0.4566, 0.2802, 0.1798], ["Nb", 0.4385, 0.5651, 0.9815], ["O", 0.1021, 0.2516, 0.7519], ["O", 0.5845, 0.9303, 0.0232], ["O", 0.7629, 0.716, 0.101], ["Nb", 0.9448, 0.2365, 0.7703], ["O", 0.596, 0.1481, 0.0711], ["O", 0.389, 0.0762, 0.4873], ["O", 0.2538, 0.2553, 0.4299], ["O", 0.6415, 0.0831, 0.5512], ["O", 0.692, 0.5732, 0.4931], ["Nb", 0.3449, 0.7811, 0.0837], ["O", 0.8615, 0.2115, 0.3487], ["O", 0.7937, 0.5665, 0.9297], ["Nb", 0.7462, 0.4356, 0.8634], ["O", 0.0961, 0.4838, 0.9555], ["O", 0.5244, 0.067, 0.2805], ["O", 0.143, 0.4281, 0.2445], ["Si", 0.0248, 0.4968, 0.2311], ["Nb", 0.6986, 0.9179, 0.5358], ["Nb", 0.1178, 0.6133, 0.0036], ["Nb", 0.5063, 0.3549, 0.3043], ["O", 0.8781, 0.3824, 0.8096], ["O", 0.0649, 0.1206, 0.4762], ["O", 0.9268, 0.4157, 0.1929], ["Si", 0.0286, 0.9971, 0.8049], ["O", 0.6589, 0.3285, 0.2004], ["Nb", 0.5094, 0.4949, 0.7509], ["Si", 0.7094, 0.5183, 0.3717], ["O", 0.7289, 0.9547, 0.6814], ["O", 0.2799, 0.6256, 0.0326], ["O", 0.5232, 0.1527, 0.7467], ["O", 0.6905, 0.3461, 0.9741], ["O", 0.4014, 0.6707, 0.2373], ["O", 0.9566, 0.0819, 0.7292], ["O", 0.1302, 0.6848, 0.8518], ["O", 0.7686, 0.2043, 0.7409], ["Si", 0.7418, 0.729, 0.2323], ["Nb", 0.4991, 0.0199, 0.1243], ["O", 0.9429, 0.1982, 0.9167], ["O", 0.2114, 0.8174, 0.1828], ["O", 0.7919, 0.9912, 0.0612], ["O", 0.4775, 0.2806, 0.9205], ["O", 0.9399, 0.7379, 0.4581], ["Nb", 0.9189, 0.0851, 0.0387], ["O", 0.6882, 0.0428, 0.8743], ["O", 0.5073, 0.6886, 0.4486], ["O", 0.0311, 0.8928, 0.3439], ["O", 0.5838, 0.4859, 0.3333], ["O", 0.0571, 0.5956, 0.1505], ["O", 0.9782, 0.717, 0.9983], ["O", 0.8435, 0.2137, 0.1223], ["Si", 0.1983, 0.1565, 0.7547], ["O", 0.7529, 0.8382, 0.9124], ["O", 0.6221, 0.7754, 0.264], ["Nb", 0.8141, 0.3105, 0.2342], ["O", 0.8395, 0.8095, 0.2758], ["Si", 0.9131, 0.8445, 0.3798], ["O", 0.3052, 0.8558, 0.972], ["O", 0.3134, 0.2016, 0.8023], ["O", 0.0441, 0.8818, 0.7349], ["O", 0.5329, 0.602, 0.6416], ["O", 0.9991, 0.5499, 0.3522], ["Nb", 0.6706, 0.097, 0.7313], ["Nb", 0.1916, 0.8659, 0.3233], ["Si", 0.5991, 0.6573, 0.5382], ["Nb", 0.527, 0.0853, 0.4319], ["O", 0.7593, 0.6089, 0.2877], ["Nb", 0.227, 0.1158, 0.4752], ["O", 0.97, 0.9798, 0.9212], ["O", 0.5757, 0.5364, 0.889], ["O", 0.5737, 0.9271, 0.4391], ["O", 0.6597, 0.4317, 0.7365], ["O", 0.4788, 0.7039, 0.0238], ["Nb", 0.0605, 0.6372, 0.4663], ["O", 0.3813, 0.0709, 0.0681], ["Si", 0.4387, 0.2439, 0.7973], ["O", 0.6647, 0.7701, 0.5721], ["O", 0.1889, 0.5207, 0.4688]]}, "structure_after_r2scan": {"lattice_angstrom": [[11.728, 0.25, -0.138], [0.25, 12.605, -0.114], [-0.138, -0.114, 12.098]], "sites_fractional": [["O", 0.4779, 0.4585, 0.0679], ["O", 0.0792, 0.3895, 0.4715], ["O", 0.1842, 0.0248, 0.3541], ["O", 0.1581, 0.0444, 0.8105], ["O", 0.3361, 0.8632, 0.37], ["O", 0.8129, 0.8952, 0.4522], ["O", 0.4394, 0.8792, 0.1736], ["O", 0.5525, 0.2281, 0.4139], ["Nb", 0.8254, 0.7038, 0.9586], ["O", 0.4341, 0.3529, 0.7151], ["Nb", 0.549, 0.2967, 0.0583], ["O", 0.8979, 0.7125, 0.7971], ["O", 0.844, 0.4451, 0.4405], ["Si", 0.7033, 0.9476, 0.9668], ["O", 0.3713, 0.539, 0.8297], ["O", 0.0383, 0.0409, 0.1221], ["Nb", 0.2317, 0.4087, 0.3965], ["O", 0.393, 0.4119, 0.371], ["O", 0.2032, 0.1087, 0.6164], ["O", 0.9133, 0.2959, 0.6153], ["Nb", 0.9447, 0.3201, 0.4751], ["Nb", 0.468, 0.777, 0.3194], ["Nb", 0.0355, 0.7378, 0.7428], ["O", 0.081, 0.6448, 0.6242], ["O", 0.1696, 0.7471, 0.4141], ["O", 0.4579, 0.2958, 0.1905], ["Nb", 0.4343, 0.5676, 0.9794], ["O", 0.0981, 0.2437, 0.7555], ["O", 0.5767, 0.944, 0.0121], ["O", 0.7575, 0.6856, 0.0997], ["Nb", 0.939, 0.2277, 0.7732], ["O", 0.578, 0.155, 0.0716], ["O", 0.3725, 0.0813, 0.4742], ["O", 0.2561, 0.2613, 0.4328], ["O", 0.6246, 0.0617, 0.5592], ["O", 0.6997, 0.6002, 0.506], ["Nb", 0.3449, 0.7859, 0.081], ["O", 0.8552, 0.2503, 0.3479], ["O", 0.7931, 0.565, 0.9091], ["Nb", 0.7349, 0.4325, 0.8692], ["O", 0.0965, 0.5055, 0.9084], ["O", 0.5082, 0.0662, 0.273], ["O", 0.1583, 0.4147, 0.2582], ["Si", 0.0424, 0.4904, 0.2305], ["Nb", 0.6857, 0.9048, 0.5418], ["Nb", 0.1155, 0.6153, 0.9892], ["Nb", 0.5294, 0.3426, 0.3236], ["O", 0.8694, 0.3653, 0.8296], ["O", 0.0443, 0.1861, 0.4551], ["O", 0.936, 0.4132, 0.204], ["Si", 0.0333, 0.9931, 0.7882], ["O", 0.6651, 0.3296, 0.2027], ["Nb", 0.4974, 0.489, 0.7447], ["Si", 0.7357, 0.5207, 0.405], ["O", 0.7414, 0.9498, 0.6792], ["O", 0.2793, 0.6325, 0.0275], ["O", 0.5277, 0.1586, 0.7487], ["O", 0.686, 0.3528, 0.9874], ["O", 0.3938, 0.6857, 0.237], ["O", 0.9574, 0.081, 0.7184], ["O", 0.1319, 0.7147, 0.859], ["O", 0.7676, 0.1958, 0.7316], ["Si", 0.7433, 0.7003, 0.2326], ["Nb", 0.4853, 0.025, 0.1173], ["O", 0.947, 0.1802, 0.9163], ["O", 0.2046, 0.8266, 0.1768], ["O", 0.798, 0.9834, 0.0589], ["O", 0.467, 0.2864, 0.9186], ["O", 0.9475, 0.7284, 0.4663], ["Nb", 0.9304, 0.0646, 0.0279], ["O", 0.6987, 0.0367, 0.8701], ["O", 0.4959, 0.6914, 0.4483], ["O", 0.0164, 0.8852, 0.3452], ["O", 0.6268, 0.4471, 0.3819], ["O", 0.0719, 0.5614, 0.1293], ["O", 0.9714, 0.7109, 0.0079], ["O", 0.859, 0.1972, 0.1163], ["Si", 0.1952, 0.148, 0.7454], ["O", 0.7421, 0.83, 0.9199], ["O", 0.6235, 0.7567, 0.2666], ["Nb", 0.8269, 0.3033, 0.2108], ["O", 0.8453, 0.7752, 0.2734], ["Si", 0.9078, 0.8221, 0.3821], ["O", 0.3112, 0.8569, 0.9659], ["O", 0.3131, 0.1939, 0.7897], ["O", 0.0457, 0.8839, 0.7131], ["O", 0.5216, 0.5937, 0.6382], ["O", 0.0252, 0.5653, 0.3396], ["Nb", 0.6732, 0.0898, 0.7268], ["Nb", 0.1817, 0.8755, 0.3183], ["Si", 0.5851, 0.6636, 0.5469], ["Nb", 0.5129, 0.0742, 0.4267], ["O", 0.7589, 0.5856, 0.2935], ["Nb", 0.1919, 0.1323, 0.464], ["O", 0.9756, 0.9692, 0.9042], ["O", 0.5718, 0.5308, 0.8834], ["O", 0.5615, 0.9202, 0.4309], ["O", 0.6502, 0.4165, 0.737], ["O", 0.4823, 0.6981, 0.0247], ["Nb", 0.0882, 0.6413, 0.4654], ["O", 0.3579, 0.0729, 0.0656], ["Si", 0.4346, 0.2471, 0.7932], ["O", 0.6315, 0.7763, 0.5957], ["O", 0.2237, 0.5378, 0.4704]]}, "run_times": ["r²SCAN and HSE06 on the channel's crystal in our DFT code (8 atoms): 40 s on 16 vCPUs (AMD EPYC).", "melt and quench of the insulator on the channel with PET-MAD, 10 runs (228 atoms): 919 to 1,543 s each on 16 vCPUs (AMD EPYC).", "r²SCAN relaxation of the stack in our DFT code, 10 runs (228 atoms): 334 to 1,679 s each on 16 vCPUs (AMD EPYC, Intel Xeon).", "melt, quench and vibrations of the glass with PET-MAD, on its energy's gradient, 6 runs (104 atoms): 2,928 to 3,468 s each on 4 vCPUs (AMD EPYC, Intel Xeon).", "r²SCAN relaxation of the glass in our DFT code, 6 runs (104 atoms): 152 to 930 s each on 16 vCPUs (AMD EPYC, Intel Xeon).", "levels of the glass in our DFT code, once with HSE06 and twice with dielectric-dependent PBE0, 6 runs (104 atoms): 268 to 694 s each on 16 vCPUs (AMD EPYC, Intel Xeon)."]}